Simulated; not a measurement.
{"formula": "Ba3Co4Ge4", "space_group": "I-43m", "property": "electric field gradients and quadrupole couplings", "method": {"name": "r²SCAN", "program": "dft", "known_error": "In our tests on 74 crystals, none a known magnet or with a U, 83 quadrupole couplings lay typically 10% from the measured ones, but small ones can be far off, and in four salts with nearly degenerate d orbitals Fe's Mössbauer splittings were mostly 1.6 to 3 times too large."}, "notes": ["The gradients are for atoms at rest. Vzz is the tensor's principal value of largest size. A coupling is the size of eQVzz/h, for the isotope's tabulated quadrupole moment Q (Stone, IAEA, INDC(NDS)-0833, 2021).", "The remaining notes are on the crystal's structure and ground state.", "r²SCAN puts the magnetic metals Cr, Fe and Co too low in energy beside many of their compounds, so one that has been made can seem unstable, most of all where that element is among its competing phases.", "r²SCAN can give a metal moments that are too large, or that the real one lacks, and can choose the wrong order."], "caution": "Some of these results are doubtful; see the notes after them.", "structure": {"cell": {"a": 7.764}, "sites": [["Ba", "6b", 0, 0.5, 0.5], ["Co", "8c", 0.1178, 0.1178, 0.1178], ["Ge", "8c", 0.3143, 0.3143, 0.3143]], "relaxed_in": "r²SCAN", "starting_structure": "a calculated one from the Alexandria database"}, "values": {"sites": {"Ba": {"Vzz_1e21_V_per_m2": -26.2, "asymmetry": 0.13, "isotope": "137Ba", "quadrupole_coupling_size_MHz": 150, "highest_NQR_line_MHz": 75.0}, "Co": {"Vzz_1e21_V_per_m2": -3.35, "asymmetry": 0.06, "Vzz_axis": "towards a neighbouring Ge", "isotope": "59Co", "quadrupole_coupling_size_MHz": 34.0, "highest_NQR_line_MHz": 7.28}, "Ge": {"Vzz_1e21_V_per_m2": -6.66, "asymmetry": 0.0, "isotope": "73Ge", "quadrupole_coupling_size_MHz": 31.6, "highest_NQR_line_MHz": 5.26}}}, "ground_state": {"method": "r²SCAN", "program": "dft", "energy_above_hull_meV_per_atom": 222, "magnetic_order": "ferrimagnetic", "kind_of_order_is_decided_in_this_method": false}, "notes_on_the_results": {"notes": ["Among the atoms of Co, Vzz lies along 4 different directions.", "By Löwdin's projections, Co's d orbitals hold 7.83 electrons, and dxy + dx²−y² − (dxz + dyz)/2 − dz² is −0.11, with z along the axis of Vzz. These counts move charge from anions to cations, so they compare only between sites with like neighbours, and to about 0.03 electron. A positive imbalance makes Vzz more positive, but uneven p orbitals, which aren't counted, often outweigh it.", "At Ba and Ge, a coarser mesh of k-points may change the gradient by up to a quarter, or by 0.04 × 10²¹ V/m² where it is small.", "The gradients are those of the magnetic state, whose order, uneven filling of the orbitals or slight distortion can give a site a gradient or an asymmetry that the structure's symmetry forbids. Where it makes a site's atoms differ, the largest is given. Vzz runs from −3.35 to −1.46 at Co and from −6.66 to −3.95 at Ge. An NQR line leaves out the hyperfine field of that order, which would split it.", "The remaining notes are on the crystal's structure and ground state.", "The magnetic order is undecided, since the lowest states are too close to rank with confidence.", "In its magnetic order, a distortion shifts atoms by up to 0.10 Å, which is averaged out in the structure that is given."]}, "run_times": {"this_property": ["r²SCAN single point with electric field gradients, 2 runs (11 atoms, spin-polarised): 81 s (10×10×10 k-mesh) and 2.1 min (8×8×8 k-mesh) on 16 vCPUs.", "r²SCAN single point (11 atoms, 8×8×8 k-mesh, spin-polarised): 2.3 min on 16 vCPUs (Intel Xeon).", "Together these used 93 vCPU-minutes."]}}